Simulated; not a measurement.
{"formula": "LiTaO3", "space_group": "Pnma", "property": "effective masses", "method": {"name": "r²SCAN without spin–orbit coupling or phonons, as the bare bands' conductivity masses, averaged over each edge's carriers at 300 K", "program": "The DFT code and BoltzTraP2 26.3.1", "known_error": "In our tests against HSE06 with spin–orbit coupling, r²SCAN's mean masses were 8% off for the electrons of 12 semiconductors and 13% off for the holes of nine, which were mostly too light."}, "notes": ["A carrier's mass is the harmonic mean over directions.", "The distance to the next band is the least at one k-point, among the states within 0.1 eV of the edge.", "Spin–orbit coupling on its heavy atoms can change the masses markedly.", "Coordinates of k are in the reciprocal axes of the conventional cell.", "The remaining notes are on the crystal's structure and ground state.", "A crystal with this formula and space group has been made, but this one began from another, predicted structure, and needn't have the same arrangement of atoms.", "In a wide-gap oxide of Ti, V, Nb, Ta, Mo or W, the gap in r²SCAN is typically 0 to 15% below the measured edge of absorption, by our tests."], "values": {"electron_mass_mₑ": 0.71, "electron_masses_by_direction_mₑ": {"along b": 0.55, "along a": 0.8, "along c": 0.87}, "electron_density_of_states_mass_mₑ": 1.3, "effective_density_of_conduction_states_at_300_K_per_cm3": 3.7e+19, "conduction_bottom_at": "Γ", "distance_to_the_next_conduction_band_eV": 0.0, "hole_mass_mₑ": 3.0, "hole_masses_by_direction_mₑ": {"along b": 1.4, "along a": 5.0, "along c": 7.9}, "hole_density_of_states_mass_mₑ": 12, "effective_density_of_valence_states_at_300_K_per_cm3": 1e+21, "valence_top_at": "near k = (0.1, 0.35, 0.19)", "distance_to_the_next_valence_band_eV": 0.0}, "structure": {"cell": {"a": 5.415, "b": 7.533, "c": 5.176}, "sites": [["Li", "4c", 0.0014, 0.25, 0.4992], ["Ta", "4a", 0, 0, 0], ["O", "4c", 0.4681, 0.25, 0.6169], ["O", "8d", 0.1913, 0.559, 0.6855]], "relaxed_in": "r²SCAN", "starting_structure": "a calculated one from the Open Quantum Materials Database"}, "ground_state": {"method": "r²SCAN", "program": "dft", "energy_above_hull_meV_per_atom": 23, "magnetic_order": "none"}, "notes_on_the_results": {"notes": ["The remaining notes are on the crystal's structure and ground state.", "The crystal lies 23 meV per atom above another structure of this formula, a measured one (COD 2101846) in space group R3c."]}, "run_times": {"this_property": ["r²SCAN single point with band energies, 6 runs (20 atoms, 54 k-points): from 5 s (bands at 54 k-points) to 15 s (bands at 254 k-points) on 16 vCPUs (Intel Xeon), summing to 70 s.", "r²SCAN single point with band energies (20 atoms, 54 k-points, bands at 1 k-point): 10 s on 4 vCPUs (Intel Xeon).", "BoltzTraP2, band interpolation and Boltzmann transport (20 atoms, 14 bands, 802 irreducible k-points): 27 s on 4 vCPUs (Intel Xeon).", "Together these used 21 vCPU-minutes."]}}